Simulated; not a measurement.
{"subject": "Segregation of Al in place of Sc to the coincidence interface of Al3Sc(111) with N-terminated WC-type TaN(0001)", "series": ["Guests in place of Sc at the coincidence interface of Al3Sc(111) with N-terminated WC-type TaN(0001), in which the guest changes", "Al in place of Sc at the interfaces of Al3Sc (L12), in which the other material or the faces that meet changes"], "method": "Plane-wave PAW r²SCAN, at a cutoff of 510 eV, with no spin–orbit coupling, zero-point energy or entropy. The periodic cell has 156 sites and one guest for every 0.87 nm² of the interface, 10.0 Å from its images. Its size is fixed, and its second interface, whose atoms are held, is 13.1 Å away across the Al3Sc. The learned potential PET-MAD proposed forms at the interface from 20 starts. r²SCAN relaxed 2 of those forms, mostly the likeliest to be lowest. The perfect crystal, in a cell of 108 sites, was searched likewise. A guest beside a vacancy wasn't tried, and a large one may lie lower there. Nor was it tried on the sites of the TaN or inside that, where it may lie lower. Relaxations ran to 0.015 eV/Å, looser than the program's default, on 4 k-points with a Gaussian smearing of 0.25 eV. Each energy is a single point on 28 k-points, at a smearing of 0.15 eV, with a search for lower electronic states, extrapolated to no smearing. In those the program solves a few k-points and interpolates to the rest, which isn't its default, and the search's trials take a coarser mesh. The other cells' meshes are about as dense. The other methods are such single points on r²SCAN's lowest structures, scaled to their own volume of Al3Sc: PBEsol (480 eV, lengths × 0.9961) and RPBE (480 eV, lengths × 1.0128). Neighbours are an element's atoms up to 1.25 times as far as its nearest. A segregation energy is a form's energy less that of the guest's lowest form in the perfect crystal, so a negative one means that the interface binds it. Whether the guest would dissolve or precipitate isn't tested.", "known_errors": "In our tests on 6 cases at interfaces, twice the area moved the lowest segregation energy by 0.04 eV on average (8% of the mean size, and at most 0.11 eV), and the change in the work of separation by 0.07 eV on average (8% of the mean size, and at most 0.18 eV). Harder searches on other potentials found a form over 0.05 eV lower, in the bulk or at the interface, in none of 20 random cases, and on the faces in 4 of 20. None of those tests had a compound wire or SiO2. ", "lab_check": "Too few measurements could be compared to pass or fail our segregation energies at interfaces. Against the only one, a loosely measured enthalpy at Al's interface with Al₂O₃, r²SCAN bound the guest too weakly, by 57% of the measured size.", "clean_interface": {"method": "r²SCAN", "surface_cells_of_wire_and_partner": [1, 4], "angle_between_their_shortest_lattice_vectors_deg": 0.0, "wire_strain_percent": 0, "partner_principal_strains_percent": [-1.6, -1.6], "wire_thickness_A": 13.1, "partner_thickness_A": 9.9, "wire_atoms_in_a_full_layer": 12, "wire_atoms_added_at_the_interface": 0, "wires_outer_layers": [{"atoms": 12, "spacing_from_the_partners_first_layer_A": 1.2}], "pairs_across_the_interface": {"Al-N": {"shortest_A": 2.01, "within_2.3_A": {"pairs_per_nm2": 31.1, "mean_A": 2.02}}, "Al-Ta": {"shortest_A": 3.06, "within_3.49_A": {"pairs_per_nm2": 31.1, "mean_A": 3.08}}, "Sc-N": {"shortest_A": 2.17, "within_2.89_A": {"pairs_per_nm2": 10.4, "mean_A": 2.17}}, "Sc-Ta": {"shortest_A": 3.2, "within_4.08_A": {"pairs_per_nm2": 10.4, "mean_A": 3.2}}}, "work_of_separation_J_m2": 5.52, "work_of_parting_one_layer_within_the_wire_J_m2": 2.63, "found_by": "learned potentials' searches over translations and the number of the wire's formula units, with the lowest forms relaxed in r²SCAN. The orientation and termination were chosen, and the interface was kept sharp."}, "in_the_perfect_crystal": [{"form": "in place of Sc", "r²SCAN": {"site_without_the_guest": {"neighbours": "12 Al at a mean 2.89 Å", "Voronoi_volume_A3": 17.1}, "guest_to_neighbours_A": {"Al": [2.84, 2.84, 2.84, 2.84, 2.84, 2.84, 2.84, 2.84, 2.84, 2.84, 2.84, 2.85]}, "guest_Voronoi_volume_A3": 16.2, "largest_move_of_the_host_A": 0.05, "guest_Bader_charge_e": 0.2, "guest_Hirshfeld_moment_muB": 0.0}, "PBEsol": {"guest_Hirshfeld_moment_muB": 0.0}, "RPBE": {"guest_Hirshfeld_moment_muB": 0.0}}], "at_the_interface": [{"form": "in place of Sc, 0.7 Å from the plane (the tightest site)", "such_places_per_nm2": 3.46, "r²SCAN": {"site_without_the_guest": {"neighbours": "3 N at a mean 2.17 Å and 9 Al at a mean 2.86 Å", "Voronoi_volume_A3": 13.4}, "guest_to_neighbours_A": {"N": [1.99, 1.99, 1.99]}, "guest_Voronoi_volume_A3": 12.1, "largest_move_of_the_host_A": 0.12, "guest_Bader_charge_e": 1.65, "guest_Hirshfeld_moment_muB": 0.0, "segregation_energy_eV": -1.06}, "PBEsol": {"guest_Hirshfeld_moment_muB": 0.0}, "RPBE": {"guest_Hirshfeld_moment_muB": 0.0}}, {"form": "in place of Sc, 3.0 Å from the plane (the roomiest site)", "such_places_per_nm2": 3.46, "r²SCAN": {"site_without_the_guest": {"neighbours": "12 Al at a mean 2.90 Å and 6 N at a mean 4.41 Å", "Voronoi_volume_A3": 17.2}, "guest_to_neighbours_A": {"Al": [2.74, 2.74, 2.75, 2.84, 2.85, 2.85, 2.85, 2.85, 2.85, 3.0, 3.0, 3.0], "N": [3.73, 3.73, 3.73]}, "guest_Voronoi_volume_A3": 16.5, "largest_move_of_the_host_A": 0.1, "guest_Bader_charge_e": -0.25, "guest_Hirshfeld_moment_muB": 0.0, "segregation_energy_eV": -0.34}}], "lowest_form": {"segregation_energy_eV": {"r²SCAN": -1.06, "PBEsol": -0.9, "RPBE": -0.81}, "agreement": "The methods agree on the sign. In r²SCAN, PBEsol and RPBE the interface binds the guest. They span 0.25 eV, or 24% of the largest."}, "cohesion": {"method": "The cell is parted between its two materials by 13 Å of vacuum, with a dipole correction, and relaxed. The change in the work of separation is the guest's energy on the faces less that in its lowest form at the interface (Rice and Wang's measure), so a positive one strengthens it and a negative one embrittles it. This is ideal brittle parting, with no plasticity, and it matters only as far as the guest gathers there. r²SCAN relaxed 2 of the potential's forms on the faces. The two materials stay joined at the cell's second interface.", "lab_check": "This sort missed its lab check, of the sign of a guest's effect on adhesion. With the guest in the lowest form that counted on either face, r²SCAN (in some cases r²SCAN+rVV10) had the right sign in 12 of 13 cases where it lowers a measured adhesion, and in 6 of 11 where it raises one (3 of 11 before we found values on oxides' faces unsound, and stopped counting them). With the guest kept on the wire's face those were 9 of 13 and 9 of 11. Most of the measurements are loose, and a bare face can be far more reactive than a real one.", "doubts": ["Some of these results are doubtful; see the notes after them."], "with_the_guest_on_the_face_of_the_wire": {"form": "in place of Sc, in the outermost plane of the face of Al3Sc", "r²SCAN": {"site_without_the_guest": {"neighbours": "9 Al at a mean 2.88 Å"}, "guest_to_neighbours_A": {"Al": [2.86, 2.86, 2.86, 2.86, 2.87, 2.87, 2.95, 2.95, 2.95]}, "largest_move_of_the_host_A": 0.08, "guest_Bader_charge_e": 0.13, "guest_Hirshfeld_moment_muB": 0.0, "change_in_work_function_eV": -0.06, "segregation_energy_eV": -0.89}, "PBEsol": {"guest_Hirshfeld_moment_muB": 0.0}, "RPBE": {"guest_Hirshfeld_moment_muB": 0.0}, "change_in_work_of_separation_eV_per_guest": {"r²SCAN": 0.17, "PBEsol": 0.06, "RPBE": 0.16}}, "with_the_guest_on_the_face_of_the_other_material": {"form": "1.1 Å beyond the outermost plane of the face of TaN, with one Sc site left empty on the other face", "r²SCAN": {"site_without_the_guest": {"neighbours": "9 Al at a mean 2.88 Å"}, "guest_to_neighbours_A": {"N": [1.84, 1.84, 1.84]}, "largest_move_of_the_host_A": 0.17, "guest_Bader_charge_e": 2.11, "guest_Hirshfeld_moment_muB": 0.24, "change_in_work_function_eV": -1.08}, "PBEsol": {"guest_Hirshfeld_moment_muB": 0.0}, "RPBE": {"guest_Hirshfeld_moment_muB": 0.0}}, "notes_on_the_results": {"doubts": ["The clean Al3Sc parts more easily within itself, so this isn't where the joint would break, and its own atoms may also gain by staying on the other face.", "So its faces are metastable, and the value of a guest that disturbs them is unsure by up to about 1.4 eV."]}}, "structure": {"about": "The lowest form at the interface, relaxed in r²SCAN, in Å, from the guest outwards. The interface is normal to z.", "cell": [[8.669, 5.005, 0.0], [-8.669, 5.005, 0.0], [-2.89, 1.668, 22.965]], "atoms": "Al 0.00 0.00 0.00; N -1.42 0.82 1.13; N 0.00 -1.64 1.13; N 1.42 0.82 1.13; Al -1.41 -0.81 -2.31; Al 1.41 -0.81 -2.31; Al 0.00 1.63 -2.31; Al -1.39 -2.51 -0.02; Al -2.87 0.06 -0.02; Al 1.39 -2.51 -0.02; Al -1.48 2.46 -0.02; Al 2.87 0.06 -0.02; Al 1.48 2.46 -0.02; Ta -1.45 -0.83 2.58; Ta 0.00 1.67 2.58; Ta 1.45 -0.83 2.58; N -2.88 -1.66 1.07; N 2.88 -1.66 1.07; N 0.00 3.33 1.07; Sc -2.93 1.69 -2.45; Sc 0.00 -3.38 -2.45; Sc 2.93 1.69 -2.45; Ta 0.00 -3.33 2.59; Ta -2.88 1.67 2.59; Ta 2.89 1.67 2.59; N -1.44 0.83 4.03; N 0.00 -1.66 4.03; N 1.44 0.83 4.03; N -4.29 0.85 1.17; N -1.41 -4.14 1.17; N -2.88 3.29 1.17; N 4.29 0.85 1.17; N 2.89 3.29 1.17; Al -4.29 2.48 -0.01; Al 0.00 -4.96 -0.01; Al 4.30 2.48 -0.01; Al -4.30 -0.83 -2.40; Al 1.43 4.14 -2.40; Al -2.87 -3.31 -2.40; Al 2.87 -3.31 -2.40; Al 4.31 -0.83 -2.40; Al -1.44 0.83 -4.76; Al 0.00 -1.67 -4.76; Al 1.45 0.83 -4.76; Ta -4.34 -0.83 2.56; Ta -1.45 4.17 2.56; Ta 4.34 -0.83 2.56; N -2.89 -1.67 4.02; N 2.89 -1.67 4.02; N 0.00 3.34 4.02; Ta 0.00 1.67 5.47; Ta -1.45 -0.83 5.47; Ta 1.45 -0.83 5.47; Sc -5.78 0.00 -0.16; Sc 5.78 0.00 -0.16; Sc -2.88 -1.66 -4.74; Sc 0.00 3.33 -4.74; Sc 2.88 -1.66 -4.75; N -4.34 0.83 4.02; N -2.89 3.34 4.02; N 4.34 0.83 4.02; Ta -2.89 1.67 5.47; Ta 2.89 1.67 5.47; Ta 0.00 -3.34 5.47; Al -4.33 0.84 -4.80; Al -1.43 -4.17 -4.81; Al 1.44 -4.17 -4.81; Al 2.89 3.33 -4.80; Al 4.33 0.84 -4.81; Ta -5.78 1.67 2.56; Ta 5.78 1.67 2.56; Ta -4.33 -0.83 5.47; Ta -1.44 4.17 5.47; Ta 4.33 -0.83 5.47; N -1.44 0.83 6.92; N 0.00 -1.67 6.92; N 1.44 0.83 6.92; Sc 0.00 0.00 -7.12; N -5.78 -1.66 4.02; N -7.26 0.86 1.17; Al 7.24 -0.86 -2.40; N -2.89 -1.67 6.91; N 0.00 3.34 6.91; N 2.89 -1.67 6.91; Al 5.78 -1.68 -4.80; Ta -7.22 -0.83 2.56; Al -2.89 0.01 -7.16; Al -1.43 -2.51 -7.16; Al 2.89 0.01 -7.16; Al 1.45 2.50 -7.16; Al 1.44 -2.51 -7.16; Al -1.45 2.50 -7.16; Ta -5.78 1.67 5.47; Ta 5.78 1.67 5.47; N -2.89 3.34 6.92; N -4.34 0.83 6.92; N 4.34 0.83 6.92; N -7.22 0.83 4.02; N 7.22 0.83 4.02; Ta 0.00 1.66 8.37; Ta 1.44 -0.83 8.37; Ta -1.44 -0.83 8.37; Al 0.00 -4.99 -7.16; Al 4.33 2.50 -7.17; Al 4.35 -2.51 -7.16; Ta -2.89 1.67 8.37; Ta 0.00 -3.34 8.37; Ta 2.89 1.67 8.37; Ta -7.22 -0.83 5.47; N -5.78 -1.67 6.92; Sc -5.78 0.00 -7.16; Sc 5.78 0.00 -7.15; Ta -1.45 4.17 8.37; Ta -4.34 -0.83 8.37; Ta 4.34 -0.83 8.37; Al -1.42 -0.82 -9.49; Al 0.00 1.64 -9.49; Al 1.42 -0.82 -9.49; N -1.49 0.86 9.81; N 1.49 0.86 9.81; N 0.00 -1.72 9.81; N -7.22 0.83 6.92; N 7.22 0.83 6.92; Sc -2.89 1.67 -9.61; Sc 2.89 1.67 -9.61; Sc 0.00 -3.34 -9.61; N 0.00 3.34 9.74; N -2.89 -1.67 9.74; N 2.89 -1.67 9.74; Ta -5.78 1.66 8.37; Ta 5.78 1.66 8.37; Al 4.35 -0.82 -9.49; Al 2.89 -3.36 -9.50; Al -4.36 -0.82 -9.50; N -2.89 3.29 9.81; N 2.89 3.29 9.81; N -4.29 0.86 9.81; N -1.40 -4.15 9.81; N 4.29 0.86 9.81; Ta -7.22 -0.83 8.37; Sc 0.00 0.00 11.18; Al 5.78 1.64 -9.50; Al -2.89 -0.03 10.94; Al 1.42 2.52 10.94; Al -1.42 2.52 10.94; Al 2.89 -0.03 10.94; Al 1.47 -2.49 10.94; Al -1.47 -2.49 10.94; Al -7.20 -0.82 -9.49; Al 7.20 -0.82 -9.50; Al 0.00 4.97 10.94; Al -4.31 -2.49 10.94; Al -4.36 2.52 10.94; N -7.27 0.86 9.81; Sc -5.78 0.00 11.18; Sc 5.78 0.00 11.18"}, "run_times": ["relaxations with the learned potential PET-MAD, which propose the guest's sites, 3 runs (108 to 156 atoms): 78 to 150 s each on 16 vCPUs (AMD EPYC).", "r²SCAN relaxation, 10 runs (108 to 156 atoms): 79 to 698 s each on 8 vCPUs (AMD EPYC, Intel Xeon).", "r²SCAN single point, with a search for lower electronic states, in the DFT code, 2 runs (108 atoms): 291 to 355 s each on 8 vCPUs (AMD EPYC).", "PBEsol stresses of the perfect crystal, for its lattice, in the DFT code (4 atoms): 5 s on 16 vCPUs (AMD EPYC).", "PBEsol single point, with a search for lower electronic states, in the DFT code, 2 runs (108 atoms): 137 s each on 8 vCPUs (AMD EPYC).", "RPBE stresses of the perfect crystal, for its lattice, in the DFT code (4 atoms): 5 s on 16 vCPUs (AMD EPYC).", "RPBE single point, with a search for lower electronic states, in the DFT code, 2 runs (108 atoms): 143 to 166 s each on 8 vCPUs (AMD EPYC).", "r²SCAN single point, with a search for lower electronic states, in the DFT code, 3 runs (156 atoms): 876 to 1,086 s each on 16 vCPUs (AMD EPYC).", "PBEsol single point, with a search for lower electronic states, in the DFT code (156 atoms): 344 s on 16 vCPUs (Intel Xeon).", "PBEsol single point, with a search for lower electronic states, in the DFT code, 4 runs (156 atoms): 28 to 46 s each on one H200.", "RPBE single point, with a search for lower electronic states, in the DFT code (156 atoms): 374 s on 16 vCPUs (Intel Xeon).", "RPBE single point, with a search for lower electronic states, in the DFT code, 4 runs (156 atoms): 23 to 93 s each on one H200.", "r²SCAN single point, with a search for lower electronic states, in the DFT code, 3 runs (156 atoms): 155 to 219 s each on one H200."]}